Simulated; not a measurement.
{"material": "amorphous Ge₀.₇Al₀.₃O₁.₈₅ on 4H-SiC", "family": "amorphous insulators on GaN and silicon carbide", "design": {"channel": "4H-SiC", "host": "Ge", "guest": "Al", "share": 0.3, "nitrogen": 0}, "what": "one cell of amorphous Ge₀.₇Al₀.₃O₁.₈₅", "formula": "Al12Ge28O74", "method": "Quenched from the melt with the learned potential PET-MAD, which also gave the vibrations, and relaxed with its cell in r²SCAN (our DFT code). The gap with vibrations is from one snapshot, so its difference from the gap at rest is noisy. A gap is at Γ. It passes over one filled level for every 20 anions, and up to as many empty ones that are spread over fewer than ten atoms. The optical permittivity is from r²SCAN in VASP.", "check_against_measurements": {"summary": "Barriers for holes were compared with 18 photoemission values from three groups, mostly of simple oxides on GaN. A change of insulator within one group's values was 0.63 eV off, against 1.03 eV for predicting no change, but among the metal oxides alone it was hardly better than predicting no change. Barriers for electrons failed the same check (1.6 eV off, no better than no change), and oxynitrides, the interface's own dipole and the other properties are unchecked.", "properties": {"barrier for holes": {"bar": "missed, with an error in a change of 0.63 eV, where 0.5 was allowed and predicting no change gives 1.03", "least_change_taken_as_resolved": "0.65 eV"}}, "failed": {"barrier for electrons": "an error in a change of 1.63 eV, against a bar of 0.50 and 1.60 for predicting no change"}}, "known_limit": "Against 12 measured cases on GaN and SiC, ten of this method's conduction edges were within about 0.8 eV, as often high as low. MgO's was about 3 eV too low, and that of an oxide of Al and Ti 1.5 eV too high. So a change in the barrier for electrons between insulators was no better than predicting none.", "caveats": ["By our own rule, a cell is partly crystallised if its cations' strongest Bragg peak is over half a perfect crystal's. Glassy ones have 0.15 to 0.4 of it, and some lie between.", "The hybrid's gaps of these glasses can miss those of real films by about 2 eV either way. Silica's is 9.9 eV against a measured 8.9 (Afanas'ev and Stesmans, 2000), and MgO's barriers on GaN are 2.3 eV for holes and 0.1 for electrons, against a measured 1.2 and 2.8 (Supardan and colleagues, 2019)."], "quench_ps": 14.4, "partly_crystallised": false, "density_g_cm3": 3.501, "optical_permittivity_zz": 2.638, "gap_ev": {"r2scan": 3.28, "hse06": 4.465, "dielectric_dependent_pbe0": 6.586, "dielectric_dependent_pbe0_with_vibrations": 6.141}, "cations": {"Al": {"anions_around": 4.25, "median_bond_angstrom": 1.798}, "Ge": {"anions_around": 4.071, "median_bond_angstrom": 1.752}}, "largest_force_left_ev_angstrom": 0.045, "structure_from_learned_potential": {"lattice_angstrom": [[11.924, 0.0, 0.0], [0.0, 11.924, 0.0], [0.0, 0.0, 11.924]], "sites_fractional": [["Ge", 0.7002, 0.2656, 0.6691], ["Al", 0.0954, 0.9682, 0.0785], ["Al", 0.2172, 0.8999, 0.4199], ["Al", 0.7248, 0.9962, 0.0297], ["Ge", 0.7954, 0.8375, 0.5409], ["O", 0.4662, 0.6528, 0.5825], ["O", 0.7422, 0.8711, 0.0997], ["O", 0.9304, 0.0381, 0.2682], ["Ge", 0.4817, 0.8832, 0.8304], ["O", 0.0808, 0.2371, 0.3979], ["O", 0.7896, 0.0228, 0.8879], ["O", 0.915, 0.7482, 0.5358], ["Ge", 0.9477, 0.6459, 0.4416], ["O", 0.3893, 0.9583, 0.9238], ["O", 0.7462, 0.3336, 0.7902], ["O", 0.3228, 0.9018, 0.3175], ["O", 0.2367, 0.9944, 0.7216], ["O", 0.0525, 0.8265, 0.1316], ["O", 0.4549, 0.4061, 0.5113], ["Al", 0.5463, 0.1296, 0.3606], ["O", 0.0719, 0.1861, 0.635], ["Ge", 0.4643, 0.8776, 0.2927], ["Al", 0.7342, 0.4905, 0.5251], ["Ge", 0.7391, 0.7278, 0.1117], ["O", 0.9844, 0.6709, 0.3033], ["O", 0.2637, 0.5136, 0.9282], ["Ge", 0.8882, 0.5074, 0.7327], ["O", 0.7364, 0.1288, 0.6675], ["O", 0.2825, 0.5645, 0.491], ["Al", 0.089, 0.1323, 0.5015], ["O", 0.0064, 0.0107, 0.7926], ["Ge", 0.5613, 0.6892, 0.4752], ["Ge", 0.1597, 0.486, 0.486], ["O", 0.0386, 0.317, 0.1689], ["O", 0.5558, 0.2955, 0.6877], ["O", 0.756, 0.104, 0.122], ["O", 0.2767, 0.4869, 0.1479], ["Ge", 0.7818, 0.5415, 0.2764], ["O", 0.94, 0.2177, 0.8596], ["Ge", 0.104, 0.7359, 0.2441], ["O", 0.1613, 0.9301, 0.9538], ["Ge", 0.2941, 0.11, 0.2233], ["O", 0.8213, 0.8948, 0.4055], ["Ge", 0.8072, 0.1166, 0.2524], ["Ge", 0.2361, 0.4811, 0.7913], ["O", 0.2295, 0.6775, 0.3029], ["O", 0.1152, 0.8156, 0.7349], ["O", 0.35, 0.6897, 0.0606], ["O", 0.3632, 0.4698, 0.7137], ["Ge", 0.2899, 0.5407, 0.2816], ["Ge", 0.1287, 0.2999, 0.2776], ["O", 0.583, 0.9603, 0.762], ["O", 0.1124, 0.6307, 0.1191], ["O", 0.0454, 0.5671, 0.5119], ["O", 0.1779, 0.443, 0.3414], ["O", 0.7972, 0.9085, 0.6632], ["Ge", 0.9323, 0.0755, 0.899], ["O", 0.8226, 0.3183, 0.0364], ["O", 0.3889, 0.8145, 0.7367], ["O", 0.941, 0.6434, 0.7312], ["O", 0.9764, 0.0427, 0.0331], ["O", 0.1786, 0.0315, 0.1839], ["O", 0.5573, 0.2865, 0.3473], ["O", 0.5049, 0.7491, 0.3549], ["O", 0.0857, 0.862, 0.3505], ["O", 0.4272, 0.5183, 0.3167], ["O", 0.5533, 0.9865, 0.3211], ["O", 0.2114, 0.0479, 0.4656], ["Ge", 0.1337, 0.9412, 0.8127], ["Ge", 0.3914, 0.5282, 0.583], ["Ge", 0.355, 0.0915, 0.4987], ["O", 0.1567, 0.3574, 0.7974], ["O", 0.2334, 0.8189, 0.5387], ["O", 0.7503, 0.6807, 0.2575], ["O", 0.4018, 0.9666, 0.5567], ["O", 0.8836, 0.4851, 0.1965], ["O", 0.0796, 0.6836, 0.9206], ["Al", 0.5333, 0.4352, 0.369], ["Ge", 0.0816, 0.3214, 0.6755], ["Ge", 0.3064, 0.8887, 0.6431], ["Ge", 0.8505, 0.3283, 0.8968], ["O", 0.3826, 0.123, 0.3508], ["O", 0.4058, 0.0964, 0.1302], ["O", 0.4727, 0.8629, 0.1384], ["O", 0.1675, 0.5876, 0.7187], ["O", 0.9025, 0.4647, 0.8725], ["O", 0.5884, 0.0264, 0.9973], ["O", 0.6095, 0.6633, 0.0908], ["O", 0.6111, 0.5474, 0.4581], ["O", 0.764, 0.5266, 0.6593], ["O", 0.6723, 0.7582, 0.5344], ["Ge", 0.9565, 0.9483, 0.3814], ["Al", 0.7201, 0.0028, 0.7446], ["Al", 0.4895, 0.7333, 0.0458], ["Ge", 0.4608, 0.9902, 0.0467], ["O", 0.178, 0.3787, 0.5762], ["O", 0.515, 0.1481, 0.5084], ["O", 0.9948, 0.022, 0.4966], ["O", 0.8347, 0.5464, 0.4244], ["O", 0.8323, 0.2671, 0.2716], ["O", 0.9562, 0.3972, 0.6577], ["O", 0.5339, 0.7799, 0.9165], ["Al", 0.0033, 0.7055, 0.0403], ["Al", 0.7102, 0.2917, 0.3633], ["O", 0.7035, 0.1378, 0.3607], ["O", 0.2561, 0.2521, 0.2268], ["Al", 0.8964, 0.346, 0.1583], ["Ge", 0.4651, 0.2699, 0.5787], ["Ge", 0.0724, 0.6849, 0.777], ["Ge", 0.2454, 0.5916, 0.049], ["O", 0.7231, 0.3377, 0.5205], ["O", 0.3304, 0.2113, 0.5862], ["O", 0.6818, 0.4347, 0.3054], ["O", 0.8624, 0.6829, 0.0464]]}, "structure_after_r2scan": {"lattice_angstrom": [[11.971, 0.076, 0.111], [0.076, 11.895, -0.026], [0.111, -0.026, 11.797]], "sites_fractional": [["Ge", 0.698, 0.268, 0.6704], ["Al", 0.0919, 0.9702, 0.0797], ["Al", 0.2182, 0.9032, 0.4159], ["Al", 0.7217, 0.998, 0.0287], ["Ge", 0.7902, 0.8371, 0.5406], ["O", 0.4589, 0.6527, 0.5801], ["O", 0.7402, 0.8715, 0.096], ["O", 0.9314, 0.0364, 0.2659], ["Ge", 0.4822, 0.8825, 0.8252], ["O", 0.0752, 0.2411, 0.4018], ["O", 0.7878, 0.0253, 0.8868], ["O", 0.9065, 0.7437, 0.5388], ["Ge", 0.945, 0.643, 0.4425], ["O", 0.3892, 0.9575, 0.9212], ["O", 0.7418, 0.3334, 0.7939], ["O", 0.3238, 0.9121, 0.3101], ["O", 0.2363, 0.9942, 0.7196], ["O", 0.0516, 0.8275, 0.1329], ["O", 0.4555, 0.4051, 0.5104], ["Al", 0.5478, 0.131, 0.3613], ["O", 0.074, 0.182, 0.6403], ["Ge", 0.4662, 0.8811, 0.2894], ["Al", 0.7334, 0.4923, 0.5267], ["Ge", 0.7415, 0.7281, 0.1083], ["O", 0.9858, 0.6713, 0.3046], ["O", 0.2671, 0.5081, 0.9312], ["Ge", 0.8908, 0.5098, 0.7335], ["O", 0.7353, 0.1307, 0.6661], ["O", 0.2779, 0.5601, 0.4897], ["Al", 0.0867, 0.1333, 0.5029], ["O", 0.0027, 0.0016, 0.7908], ["Ge", 0.5575, 0.6908, 0.4746], ["Ge", 0.1551, 0.482, 0.4902], ["O", 0.041, 0.3198, 0.1691], ["O", 0.5542, 0.2997, 0.691], ["O", 0.7526, 0.1038, 0.1236], ["O", 0.2834, 0.4881, 0.1537], ["Ge", 0.7803, 0.542, 0.2743], ["O", 0.9388, 0.2162, 0.8522], ["Ge", 0.1052, 0.7368, 0.246], ["O", 0.1602, 0.9306, 0.9534], ["Ge", 0.2917, 0.104, 0.2282], ["O", 0.8229, 0.8941, 0.4049], ["Ge", 0.808, 0.1153, 0.2523], ["Ge", 0.2367, 0.4757, 0.794], ["O", 0.2307, 0.6816, 0.3059], ["O", 0.1227, 0.8123, 0.733], ["O", 0.3551, 0.6881, 0.057], ["O", 0.363, 0.4644, 0.7124], ["Ge", 0.2916, 0.5427, 0.2896], ["Ge", 0.1276, 0.3007, 0.2796], ["O", 0.5807, 0.9642, 0.7588], ["O", 0.1177, 0.6321, 0.121], ["O", 0.0405, 0.5646, 0.5161], ["O", 0.1762, 0.443, 0.343], ["O", 0.7944, 0.9085, 0.6638], ["Ge", 0.9305, 0.0751, 0.8961], ["O", 0.8256, 0.3127, 0.0368], ["O", 0.3912, 0.8138, 0.732], ["O", 0.9447, 0.6447, 0.7353], ["O", 0.9743, 0.0457, 0.0314], ["O", 0.1729, 0.0329, 0.1864], ["O", 0.5603, 0.2861, 0.3448], ["O", 0.501, 0.7522, 0.3545], ["O", 0.0869, 0.8633, 0.3514], ["O", 0.4299, 0.5216, 0.3205], ["O", 0.5555, 0.9887, 0.3156], ["O", 0.2111, 0.0511, 0.4642], ["Ge", 0.1336, 0.9394, 0.8113], ["Ge", 0.3879, 0.5267, 0.5812], ["Ge", 0.3541, 0.0942, 0.5], ["O", 0.155, 0.3547, 0.8037], ["O", 0.2388, 0.8193, 0.5323], ["O", 0.7483, 0.6818, 0.2562], ["O", 0.4027, 0.9676, 0.5537], ["O", 0.8822, 0.4855, 0.1913], ["O", 0.0855, 0.682, 0.921], ["Al", 0.5352, 0.4349, 0.3691], ["Ge", 0.0815, 0.3176, 0.6814], ["Ge", 0.3077, 0.888, 0.6395], ["Ge", 0.8492, 0.3277, 0.8951], ["O", 0.3846, 0.1259, 0.3526], ["O", 0.4006, 0.0931, 0.1294], ["O", 0.4751, 0.8617, 0.1348], ["O", 0.17, 0.5818, 0.7179], ["O", 0.9002, 0.4641, 0.874], ["O", 0.5869, 0.0312, 0.9965], ["O", 0.6151, 0.6622, 0.0838], ["O", 0.6113, 0.5493, 0.4603], ["O", 0.7689, 0.5307, 0.6593], ["O", 0.6646, 0.7639, 0.5333], ["Ge", 0.9567, 0.949, 0.3819], ["Al", 0.7176, 0.0059, 0.7445], ["Al", 0.4938, 0.7314, 0.0415], ["Ge", 0.4602, 0.9896, 0.0436], ["O", 0.1781, 0.375, 0.5802], ["O", 0.5159, 0.1501, 0.5104], ["O", 0.9929, 0.0242, 0.497], ["O", 0.8336, 0.5446, 0.4222], ["O", 0.8346, 0.2655, 0.2719], ["O", 0.9577, 0.3952, 0.6602], ["O", 0.5366, 0.7798, 0.9107], ["Al", 0.0081, 0.7057, 0.0418], ["Al", 0.7116, 0.291, 0.3642], ["O", 0.7057, 0.1366, 0.364], ["O", 0.2545, 0.2478, 0.231], ["Al", 0.8988, 0.3448, 0.1573], ["Ge", 0.4639, 0.2706, 0.5834], ["Ge", 0.0768, 0.6831, 0.7765], ["Ge", 0.2518, 0.5898, 0.052], ["O", 0.7222, 0.3395, 0.5223], ["O", 0.3303, 0.2124, 0.5922], ["O", 0.6825, 0.4348, 0.305], ["O", 0.8676, 0.6848, 0.0447]]}, "run_times": ["r²SCAN and HSE06 on the channel's crystal in our DFT code (8 atoms): 8 s on 16 vCPUs (Intel Xeon).", "melt, quench and vibrations of the glass with PET-MAD, 6 runs (114 atoms): 1,152 to 2,386 s each on 4 vCPUs (AMD EPYC, Intel Xeon).", "r²SCAN relaxation of the glass in our DFT code, 6 runs (114 atoms): 178 to 1,010 s each on 16 vCPUs (Intel Xeon).", "levels of the glass in our DFT code, once with HSE06 and twice with dielectric-dependent PBE0, 6 runs (114 atoms): 486 to 1,150 s each on 16 vCPUs (AMD EPYC, Intel Xeon).", "melt and quench of the insulator on the channel with PET-MAD, 10 runs (294 atoms): 722 to 1,691 s each on 16 vCPUs (AMD EPYC, Intel Xeon).", "r²SCAN relaxation of the stack in our DFT code, 10 runs (390 atoms): 276 to 544 s each on 16 vCPUs (Intel Xeon)."]}